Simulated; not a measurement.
{"formula": "KPbSnBr6", "space_group": "P-31c", "property": "relaxed structure and formation energy", "method": {"name": "r²SCAN+rVV10", "program": "dft"}, "notes": ["A learned potential took the relaxation's first steps, and DFT finished it. No distortion of lower symmetry was looked for, except any that an order of spins or orbitals brings, so the crystal may be unstable against one.", "The values with spin–orbit coupling rest on a further run, with no atom moved and the spins started along c. All the others leave it out. In our tests on four compounds of Pb, formation energies lay 0.12 eV per atom below measured enthalpies on average without the coupling, and 0.03 below with it.", "The hull is built from a list of measured and predicted phases of these elements, in the same method. Most of those were relaxed by a learned potential and then loosely by DFT, which in a few left the potential's cell as it was.", "Without spin–orbit coupling, which lowers free atoms of Tl, Pb, Bi and Po, the cohesive energy is too high.", "The formation energy is relative to bcc K, fcc Pb, grey Sn and solid Br₂.", "Our list of phases has no other structure of this formula, so none was compared.", "Without spin–orbit coupling, the gap in r²SCAN+rVV10 of a compound of Pb, Bi or Po can be far wider than the real one, as it is in PbTe and Bi₂Te₃.", "r²SCAN+rVV10 can choose the wrong magnetic order, or give one to a crystal that really has none."], "caution": "Some of these results are doubtful; see the notes after them.", "values": {"formation_energy_eV_per_atom": -1.076, "energy_above_hull_meV_per_atom": 95, "cohesive_energy_eV_per_atom": 2.9, "band_gap_eV": 0.32, "gap_is_direct": false, "least_direct_gap_eV": 1.6, "density_g_per_cm3": 4.28, "volume_Å3_per_atom": 36.43, "magnetic_order": "ferromagnetic", "kind_of_order_is_decided_in_this_method": false, "net_moment_μB_per_formula_unit": 1.0, "formation_energy_with_spin_orbit_eV_per_atom": -1.041, "band_gap_with_spin_orbit_eV": 0.31, "dimensions_of_bonding": 3, "is_polar": false, "nearest_neighbours_Å": {"Sn–Br": 2.78, "Pb–Br": 3.02, "K–Br": 3.24}, "neighbours": {"K": "6 Br at 3.24 Å [KBr₆ octahedron, angles 86 to 94°]", "Pb": "6 Br at 3.02 Å [PbBr₆ octahedron, angles 79 to 95°]", "Sn": "6 Br at 2.78 Å [SnBr₆ octahedron, angles 88 to 95°]", "Br": "1 Sn at 2.78 Å, 1 Pb at 3.02 Å and 1 K at 3.24 Å"}, "lowest_mixture_of_other_formulas": [{"formula": "K2SnBr6", "space_group": "P2_1/c", "share_of_atoms": 0.5, "formation_energy_eV_per_atom": -1.362, "structure_is_from": "the Materials Project"}, {"formula": "PbBr2", "space_group": "Pnma", "share_of_atoms": 0.333, "formation_energy_eV_per_atom": -1.055, "structure_is_from": "the Materials Project"}, {"formula": "SnBr2", "space_group": "Pnma", "share_of_atoms": 0.167, "formation_energy_eV_per_atom": -0.832, "structure_is_from": "the Materials Project"}], "energy_above_that_mixture_meV_per_atom": 95}, "structure": {"cell": {"a": 7.5, "c": 13.463}, "sites": [["K", "2b", 0, 0, 0], ["Pb", "2c", "1/3", "2/3", 0.25], ["Sn", "2d", "2/3", "1/3", 0.25], ["Br", "12i", 0.0247, 0.3773, 0.6278]], "relaxed_in": "r²SCAN+rVV10", "before_relaxation": {"source": "a calculated one from the Alexandria database", "space_group": "P-31c", "cell": {"a": 7.611, "c": 14.297}, "sites": [["K", "2b", 0, 0, 0], ["Pb", "2c", "1/3", "2/3", 0.25], ["Sn", "2d", "2/3", "1/3", 0.25], ["Br", "12i", 0.0239, 0.3778, 0.6334]]}}, "notes_on_the_results": {"notes": ["Through its 6 Br, Pb shares edges with 3 Sn. Through its 6 Br, Sn shares edges with 3 Pb. That count leaves out K.", "The magnetic order is undecided, since the lowest states are too close to rank with confidence. The spins lie 7.5 Å or more apart and hardly couple, so they would be paramagnetic at all but the lowest temperatures.", "The gap depends on the order: in r²SCAN+rVV10 and on the same k-points, another state, with opposed spins and no net moment, has a gap that is 0.08 eV wider.", "The band gap runs from the top of the valence bands at Γ in the majority spin to the bottom of the conduction bands at Γ in the other. The least direct gap within one spin lies at a point near k = (0.43, −0.19, 0.08). Here k is in the reciprocal axes of the conventional cell."], "on_the_method": {"known_error": "On compounds with a large volume per atom in our tests, it missed measured formation enthalpies by 0.06 eV per atom and volumes by 1.7% on average. Its competing phases and elements may have used any of our builds. Put on one zero, their energies agreed within 0.13 meV per atom in nine of ten, but about one magnetic run in fifty ended in another state."}}, "run_times": {"relaxation_and_ground_state": ["The learned potential PET-MAD, first guess at the structure, which DFT may not use (18 atoms): 16 s on 4 vCPUs (AMD EPYC).", "r²SCAN+rVV10 single point, 2 runs (18 atoms): 10 s (32 k-points, light settings) and 26 s (18 k-points, spin-polarised) on 4 vCPUs (Intel Xeon).", "r²SCAN+rVV10 single point, 6 runs (spin-polarised, light settings): from 14 s (18 atoms, 32 k-points) to 29 s (36 atoms, 16 k-points) on 16 vCPUs (Intel Xeon), summing to 2.0 min.", "r²SCAN+rVV10 relaxation, 4 runs (spin-polarised): from 20 s (18 atoms, 108 k-points, 2 steps) to 61 s (36 atoms, 54 k-points, 2 steps) on 16 vCPUs (Intel Xeon), summing to 2.3 min.", "r²SCAN+rVV10 single point with band energies, 3 runs (18 atoms, spin-polarised): from 19 s (32 k-points, bands at 13 k-points) to 54 s (108 k-points, bands at 24 k-points) on 16 vCPUs (Intel Xeon), summing to 1.9 min.", "r²SCAN+rVV10+SOC single point with band energies (18 atoms, 32 k-points, bands at 13 k-points): 60 s on 16 vCPUs (Intel Xeon).", "Together these used 2.0 vCPU-hours."]}}